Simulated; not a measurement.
{"material": "amorphous SiO₂/largely crystalline HfO₂ with an oxide layer of Rb, at 10.9×10¹⁴ cations/cm²", "family": "thinner and thicker dipole layers between amorphous silica and largely crystalline hafnia", "design": {"dopant": "Rb", "codopant": null, "share": 50, "cations": 12}, "added_cations_1e14_per_cm2": {"Rb": 10.88}, "method": "Learned potentials made this structure. NEP89 quenched the two films, and PET-MAD relaxed them, and then, with every mass set to 25 u, melted the middle of the stack at 5000 K, held it at 3200 K for 4.5 ps, cooled it to 1400 K in 9 ps and then to 100 K, and relaxed it. r²SCAN at 500 eV (PAW, Γ point, dipole correction) then relaxed it for up to 12 steps, towards 0.12 eV/Å. Atoms tagged 0 stayed where the potentials put them, and those tagged 2 moved as one body. The undoped stacks' and crystalline oxides' values were calculated beforehand in the DFT code, with the same PAW files. A threshold shift is the vacuum step of a blank, which is the same stack with a layer of HfO₂, less this stack's. The blank's layer has as many cations as this one. What HSE06 adds to the blank is taken from a blank with eight. No cell was tested for whether bonds still join the silica to the hafnia.", "check_against_measurements": "At this dose the method failed its check. With La, Al and Y, mean shifts from the blank were 0.37 V off, where predicting no shift gives 0.29, though the three came out in the measured order. From the stack with no layer, which wasn't the check's zero, they were 0.20 V off. The measured values were interpolated or scaled from other doses, and the other elements and quantities are unchecked at this one. No measured shift was compared for Rb.", "limits": "There is no silicon channel, gate metal or fixed charge, and the layer was put at the interface by hand. The potentials have no explicit long-range electrostatics. PET-MAD's energies favour large dipoles more than r²SCAN's do, so it probably exaggerates differences between layers. The slab's free faces can set its gap. The melt's height is fixed by an assumed volume for each oxide, which the added thickness mostly repeats.", "note": "This is one small glass. Its step scatters from glass to glass by 0.6 to 1.2 V, depending on the layer, so only the mean of many is a prediction. A state's shares are as the DFT code divides it among the atoms, and another division would give other shares.", "zero_of_the_shifts": "The blank only adds HfO₂ to HfO₂, which should shift nothing, yet its vacuum step lies 0.41 ± 0.05 V from that of the stack with no layer, for an unknown cause. So the zero of these shifts is unsure by about that much, and those from the blank were mostly more negative than the measured ones.", "threshold_shift_of_all_cells_V": {"mean": -2.973, "standard_error": 0.124, "cells": 98, "mean_from_the_stack_with_no_layer": -2.576}, "r2SCAN": {"vacuum_step_hafnia_less_silica_eV": 1.258, "slab_gap_eV": 2.498, "highest_filled_state_shares": {"Si": 0.0, "O": 0.94, "Hf": 0.02, "Rb": 0.04}, "lowest_empty_state_shares": {"Si": 0.26, "O": 0.64, "Hf": 0.0, "Rb": 0.1}, "threshold_shift_V": -2.982, "largest_force_left_eV_per_angstrom": 0.37, "dopants": {"Rb": {"effective_coordination_number": 4.76, "oxygen_bond_angstrom": 2.831, "share_of_its_oxygens_on_Si": 0.5, "share_of_its_oxygens_on_Hf": 0.5}}, "Si_O_Si_bridges": 47, "oxygens_on_one_Si": 3, "O_O_bonds": 0}, "structure_from_the_learned_potentials": {"cell_angstrom": [10.5, 10.5, 31.0], "elements": "Si Si O O Si O O Si O Si Si Si O O O O Si Si O O O O Si O O O O O Si O Si O O O O O Si O Si O Si O O O O O O O O O Si O Si Si Si Si O Si O O O O O Si Si O O O O O O Si O O O O O O Hf O O O O O Hf O O Hf O Hf O O Hf O O O Hf Hf O Hf Hf O O Hf O O O O Hf Hf O Hf Hf Hf O O O O Hf O O O O O O O Hf O Hf Hf O O Hf O O O O Hf Hf Hf O Hf O O Rb Rb Rb O O Rb Rb Rb Rb O Rb Rb Rb O O O Rb Rb", "tags": "100111101110010111010010101001011010100111000111111010001110000100111010112212212112222221111121121222211212222121211112221111112122212121211122111111111111111111", "positions_angstrom": [[7.223, 4.182, 12.237], [10.06, 7.42, 6.356], [2.42, 7.739, 7.494], [3.536, 7.936, 9.733], [9.889, 1.533, 13.292], [0.633, 3.345, 9.605], [6.409, 5.94, 9.907], [6.4, 3.985, 6.902], [5.191, 9.624, 10.337], [1.99, 1.16, 12.198], [7.175, 1.132, 12.612], [7.18, 6.887, 6.05], [9.618, 8.591, 7.408], [3.379, 0.872, 12.961], [2.889, 2.609, 8.419], [0.669, 9.31, 9.8], [0.496, 3.337, 11.23], [7.677, 4.954, 9.544], [6.654, 5.325, 5.96], [0.208, 4.866, 11.663], [2.307, 5.9, 5.699], [6.117, 7.909, 5.319], [5.146, 5.532, 10.854], [0.992, 3.598, 6.893], [4.158, 4.55, 9.998], [8.722, 7.001, 5.49], [1.14, 6.67, 9.944], [6.251, 1.048, 8.466], [8.091, 9.01, 7.773], [5.598, 4.565, 12.081], [3.432, 8.661, 8.345], [2.112, 0.706, 10.642], [0.744, 0.586, 13.043], [0.709, 1.144, 8.34], [7.647, 3.799, 10.674], [4.889, 4.062, 7.472], [10.313, 6.119, 10.723], [2.571, 5.163, 8.173], [4.986, 8.916, 5.944], [2.39, 8.498, 11.73], [1.523, 0.069, 9.256], [10.268, 7.536, 11.63], [0.806, 8.001, 5.452], [0.138, 6.085, 7.117], [6.625, 2.439, 6.321], [5.952, 0.52, 13.476], [7.014, 0.817, 11.022], [8.011, 5.362, 12.871], [9.842, 2.386, 11.854], [9.027, 5.85, 9.772], [4.063, 8.425, 11.224], [2.778, 10.134, 8.337], [1.128, 8.092, 10.784], [1.266, 2.675, 8.228], [3.678, 4.028, 8.539], [6.469, 0.862, 6.842], [4.638, 6.876, 11.574], [4.453, 10.312, 13.65], [7.133, 2.712, 12.966], [7.447, 4.266, 8.102], [7.717, 10.283, 6.786], [4.834, 8.659, 7.55], [3.55, 8.438, 5.258], [6.464, 10.448, 9.741], [1.484, 5.181, 6.947], [7.299, 7.582, 7.536], [1.859, 2.797, 11.995], [7.692, 9.461, 9.29], [8.577, 0.513, 13.144], [5.354, 0.035, 5.917], [4.606, 9.0, 12.697], [2.321, 7.546, 5.88], [7.922, 9.601, 20.039], [7.888, 6.369, 20.002], [3.706, 4.363, 25.691], [6.151, 7.857, 25.739], [7.807, 0.864, 22.097], [6.471, 6.106, 23.927], [7.588, 0.858, 24.207], [1.364, 4.306, 17.945], [3.75, 6.102, 23.731], [0.651, 0.778, 18.359], [2.556, 7.794, 22.137], [9.005, 9.605, 23.73], [7.589, 4.357, 24.213], [8.959, 7.858, 25.688], [3.705, 0.858, 25.682], [2.34, 7.855, 24.209], [6.146, 0.853, 25.732], [1.522, 4.354, 19.864], [10.357, 0.572, 21.438], [8.013, 2.521, 20.041], [9.076, 9.555, 21.664], [6.307, 8.055, 18.332], [8.953, 0.86, 25.683], [5.477, 2.474, 20.358], [3.621, 9.448, 21.576], [10.253, 6.105, 25.316], [7.715, 7.906, 22.121], [2.34, 4.357, 24.213], [5.004, 9.603, 25.31], [6.47, 2.608, 23.925], [1.225, 9.606, 23.929], [6.623, 4.318, 20.38], [5.462, 6.04, 20.039], [6.15, 4.352, 25.742], [2.436, 9.764, 20.019], [8.998, 2.611, 23.731], [5.002, 6.104, 25.318], [2.336, 0.857, 24.211], [3.749, 2.613, 23.732], [9.171, 6.312, 21.534], [7.591, 7.855, 24.212], [3.874, 2.766, 21.61], [1.221, 6.105, 23.922], [2.776, 2.575, 19.892], [2.812, 5.908, 19.905], [5.29, 9.992, 20.438], [9.17, 2.416, 21.613], [8.957, 4.363, 25.688], [3.753, 9.603, 23.726], [1.22, 2.606, 23.921], [2.873, 0.916, 22.07], [4.977, 7.86, 21.69], [2.544, 4.305, 22.034], [10.205, 8.011, 21.308], [1.383, 1.012, 20.096], [0.28, 2.816, 20.55], [10.252, 9.605, 25.318], [3.916, 6.108, 21.528], [0.901, 7.853, 25.738], [0.896, 0.857, 25.74], [5.002, 2.606, 25.317], [8.064, 4.334, 21.974], [0.9, 4.353, 25.739], [10.461, 5.408, 20.454], [3.709, 7.856, 25.681], [6.46, 7.961, 20.33], [10.251, 2.606, 25.315], [7.056, 6.285, 17.683], [5.116, 4.407, 21.876], [6.707, 0.868, 19.857], [6.476, 9.604, 23.919], [8.999, 6.108, 23.73], [9.829, 5.359, 14.871], [6.733, 8.783, 15.586], [1.729, 1.969, 16.258], [9.932, 2.347, 14.624], [6.872, 4.357, 18.366], [4.025, 6.65, 14.371], [0.975, 7.633, 18.967], [9.063, 9.663, 17.649], [6.574, 2.737, 16.055], [8.691, 6.82, 16.843], [4.083, 4.683, 17.817], [4.598, 2.127, 10.864], [9.416, 3.183, 17.888], [4.165, 9.966, 15.138], [5.847, 6.081, 16.163], [6.685, 0.801, 17.96], [4.146, 9.816, 17.864], [7.582, 7.975, 11.902]]}, "structure_after_r2SCAN": {"cell_angstrom": [10.5, 10.5, 31.0], "elements": "Si Si O O Si O O Si O Si Si Si O O O O Si Si O O O O Si O O O O O Si O Si O O O O O Si O Si O Si O O O O O O O O O Si O Si Si Si Si O Si O O O O O Si Si O O O O O O Si O O O O O O Hf O O O O O Hf O O Hf O Hf O O Hf O O O Hf Hf O Hf Hf O O Hf O O O O Hf Hf O Hf Hf Hf O O O O Hf O O O O O O O Hf O Hf Hf O O Hf O O O O Hf Hf Hf O Hf O O Rb Rb Rb O O Rb Rb Rb Rb O Rb Rb Rb O O O Rb Rb", "tags": "100111101110010111010010101001011010100111000111111010001110000100111010112212212112222221111121121222211212222121211112221111112122212121211122111111111111111111", "positions_angstrom": [[7.294, 4.095, 12.208], [10.06, 7.42, 6.356], [2.42, 7.739, 7.494], [3.558, 7.906, 9.712], [9.922, 1.548, 13.27], [0.644, 3.357, 9.592], [6.401, 5.934, 9.888], [6.4, 3.985, 6.902], [5.144, 9.651, 10.304], [2.021, 1.189, 12.181], [7.215, 1.046, 12.564], [7.18, 6.887, 6.05], [9.618, 8.591, 7.408], [3.42, 0.903, 12.921], [2.889, 2.609, 8.419], [0.631, 9.357, 9.806], [0.515, 3.36, 11.22], [7.671, 4.969, 9.54], [6.654, 5.325, 5.96], [0.252, 4.897, 11.627], [2.307, 5.9, 5.699], [6.117, 7.909, 5.319], [5.164, 5.536, 10.87], [0.992, 3.598, 6.893], [4.175, 4.536, 10.0], [8.722, 7.001, 5.49], [1.067, 6.735, 9.918], [6.251, 1.048, 8.466], [8.091, 9.01, 7.773], [5.703, 4.583, 12.07], [3.432, 8.661, 8.345], [2.137, 0.744, 10.621], [0.781, 0.607, 13.026], [0.709, 1.144, 8.34], [7.684, 3.785, 10.633], [4.889, 4.062, 7.472], [10.269, 6.154, 10.73], [2.571, 5.163, 8.173], [4.986, 8.916, 5.944], [2.351, 8.512, 11.685], [1.528, 0.082, 9.265], [10.202, 7.555, 11.648], [0.806, 8.001, 5.452], [0.138, 6.085, 7.117], [6.625, 2.439, 6.321], [5.986, 0.433, 13.402], [7.069, 0.769, 10.977], [8.209, 5.087, 12.978], [9.871, 2.392, 11.826], [9.03, 5.838, 9.739], [4.037, 8.384, 11.222], [2.778, 10.134, 8.337], [1.052, 8.13, 10.796], [1.266, 2.675, 8.228], [3.678, 4.028, 8.539], [6.469, 0.862, 6.842], [4.583, 6.836, 11.598], [4.466, 10.302, 13.606], [7.113, 2.621, 12.875], [7.447, 4.266, 8.102], [7.717, 10.283, 6.786], [4.834, 8.659, 7.55], [3.55, 8.438, 5.258], [6.462, 10.399, 9.735], [1.484, 5.181, 6.947], [7.299, 7.582, 7.536], [1.88, 2.828, 11.987], [7.69, 9.438, 9.273], [8.628, 0.503, 13.145], [5.354, 0.035, 5.917], [4.552, 8.989, 12.668], [2.321, 7.546, 5.88], [8.438, 9.95, 19.697], [8.579, 7.0, 19.49], [4.221, 4.67, 25.385], [6.666, 8.165, 25.433], [8.302, 1.176, 21.784], [6.986, 6.413, 23.621], [8.103, 1.165, 23.901], [1.832, 4.542, 17.568], [4.265, 6.41, 23.425], [1.155, 0.975, 18.147], [3.101, 8.061, 21.785], [9.52, 9.912, 23.424], [8.104, 4.664, 23.907], [9.474, 8.165, 25.382], [4.22, 1.166, 25.376], [2.855, 8.162, 23.902], [6.661, 1.16, 25.426], [2.026, 4.638, 19.5], [10.85, 0.907, 21.188], [8.511, 2.807, 19.773], [9.561, 9.875, 21.377], [6.585, 8.369, 17.998], [9.468, 1.167, 25.377], [5.948, 2.774, 20.022], [4.175, 9.741, 21.316], [10.768, 6.412, 25.01], [8.224, 8.23, 21.792], [2.855, 4.664, 23.907], [5.52, 9.91, 25.004], [6.985, 2.915, 23.618], [1.74, 9.913, 23.623], [7.135, 4.523, 20.103], [6.155, 6.321, 19.808], [6.665, 4.66, 25.436], [2.966, 10.082, 19.792], [9.514, 2.918, 23.424], [5.517, 6.411, 25.012], [2.851, 1.165, 23.905], [4.264, 2.921, 23.426], [9.675, 6.681, 21.135], [8.106, 8.162, 23.906], [4.351, 3.074, 21.334], [1.736, 6.412, 23.616], [3.269, 2.841, 19.579], [3.493, 6.022, 19.548], [5.812, 10.332, 20.157], [9.692, 2.72, 21.335], [9.472, 4.67, 25.382], [4.268, 9.91, 23.42], [1.734, 2.913, 23.615], [3.362, 1.232, 21.768], [5.517, 8.157, 21.36], [3.053, 4.594, 21.721], [10.729, 8.375, 20.998], [1.896, 1.298, 19.885], [0.773, 3.136, 20.231], [10.767, 9.912, 25.012], [4.497, 6.382, 21.234], [1.416, 8.161, 25.432], [1.411, 1.165, 25.434], [5.517, 2.913, 25.011], [8.6, 4.692, 21.602], [1.415, 4.661, 25.433], [11.048, 5.782, 20.131], [4.224, 8.164, 25.375], [6.981, 8.309, 19.981], [10.766, 2.913, 25.009], [7.399, 6.615, 17.336], [5.641, 4.67, 21.602], [7.224, 1.176, 19.557], [6.991, 9.911, 23.613], [9.514, 6.415, 23.424], [10.35, 5.387, 14.858], [7.089, 9.89, 15.849], [2.065, 2.095, 15.958], [9.968, 2.376, 14.594], [7.533, 4.732, 18.108], [3.942, 7.107, 14.941], [1.796, 7.926, 18.888], [9.834, 9.568, 17.482], [7.253, 3.356, 15.688], [8.834, 7.218, 16.18], [4.686, 4.367, 17.656], [4.68, 2.136, 10.887], [9.887, 3.218, 17.641], [4.16, 10.009, 15.098], [6.128, 6.07, 15.972], [7.143, 1.197, 17.654], [4.491, 10.447, 17.743], [7.666, 7.58, 13.448]]}, "run_times": ["melt and quench of 2 cells with the learned potential PET-MAD, 64 runs (162 atoms): 3,650 to 7,437 s each on 4 vCPUs (AMD EPYC).", "r²SCAN relaxation, 106 runs (162 atoms): 187 to 972 s each on 16 vCPUs (AMD EPYC, Intel Xeon).", "HSE06 single point, 4 runs (162 atoms): 448 to 1,031 s each on 16 vCPUs (AMD EPYC, Intel Xeon).", "r²SCAN relaxation (162 atoms): 435 s on 16 vCPUs (AMD EPYC)."]}